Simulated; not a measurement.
{"molecule": "HfF4(SMe2)", "what": "How (dimethyl sulfide)tetrafluorohafnium ionises, takes up an electron and breaks into ions, in the gas", "formula": "C2H6F4HfS", "ligands": {"SMe2": "dimethyl sulfide"}, "about": "Each species is calculated as one molecule in vacuum, in its lowest form found. Molecules are chosen to fill series, and some have never been made.", "series": ["The ions of MF4(SMe2), in the gas", "The ions of Hf(SMe2)X4, in the gas", "The ions of HfF4L (L neutral), in the gas", "Ions by the loss of F from MF4(SMe2), in the gas", "Ions by the loss of X from Hf(SMe2)X4, in the gas", "Ions by the loss of F from HfF4L (L neutral), in the gas", "Ions by the loss of SMe2 from MF4(SMe2), in the gas", "Ions by the loss of SMe2 from Hf(SMe2)X4, in the gas", "Ions by the loss of L from HfF4L (L neutral), in the gas"], "method": {"program": "PySCF 2.15.1, with density fitting. Our own code converges most of its orbitals, by direct minimisation, moves the atoms, and does some of its sums in a faster order.", "structures": "Relaxed in ωB97X-D3(BJ) and def2-TZVP (def2-SVP on C and H past 12 atoms), with core potentials beyond Kr, and with diffuse s and p functions for an anion. Differences of its forces gave the harmonic vibrations. Hirshfeld's charges and spins rest on spherical, spin-restricted Hartree–Fock atoms in their ground configurations, with fractional fillings.", "search": "A neutral's shapes, conformers and spins were searched with the learned potential OrbMol-v2, and then with DFT. Each ion was relaxed in its likely spins, first in def2-SVP, from the neutral's structure, from forms that the potential proposed and, with up to 8 atoms, from stretched and bent ones. It's the lowest form that any start reached, even if its bonds changed. Other isomers weren't searched for, and may lie lower. For HfF3(SMe2)⁻, a low form with other bonds that the search had passed over was then tried in ωB97M-V. DFT then also relaxed HfF4(SMe2)⁻ and HfF3(SMe2)⁻ from the potential's forms with an S–C bond of the dimethyl sulfide broken. No neutral had such a start, so an affinity to one of those forms includes the energy of its change of bonds. Whatever its spin, such a further form is given only if, with the shared terms, it's over 0.05 eV below the first in ωB97M-V, and below it in another functional too.", "energies": "Differences of single points on those structures, with all electrons and scalar relativity (X2C), in x2c-TZVPPall with diffuse s, p and d functions (on H, x2c-TZVPall with a diffuse s). Each electronic state is the lowest found in ωB97X-D3(BJ), and the other methods start from it. Open shells are unrestricted, and so is a singlet where that was found to lower it. The main method is ωB97M-V, whose VV10 term is added after convergence, and B2GP-PLYP is a double hybrid. Each species has the spin that is lowest in ωB97M-V, unless all three other functionals put another lower. PBE0, and r²SCAN more so, tend to spread a hole or an extra electron too widely, which makes such ions too stable. An anion counts only if it holds its electron, in ωB97M-V and at its own structure, since the energy of one that doesn't depends on the basis.", "shared_terms": "Every method's value includes the same spin–orbit shift, from two-component X2C with Boettger's screening, in a split-valence basis, with 30% exact and 70% non-collinear Slater exchange, whose spin part is scaled where a transition metal's spin would otherwise change. In tests that scaling itself lowered a state by up to 0.14 eV (2% of an ionisation energy), and which states had it isn't recorded. The shift can also miss much of a degenerate level's lowering, which matters most in small radicals of heavy metals. Adiabatic values and thresholds are for 0 K, with the same unscaled zero-point energies. Vertical ones have none. An affinity is positive where the anion lies below the neutral.", "neutrals_whose_search_was_refined_in_PBE0-D3(BJ)_in_dft": ["HfF4(SMe2)", "HfF4", "Me2S"]}, "checks_against_measurements": ["On 24 measured vertical ionisation energies of transition metals' compounds (d⁰ and d¹⁰ halides and oxides, metallocenes and two carbonyls), ωB97M-V is off by a mean of 0.22 eV (2.3%), which passes the limit of 5% that was set beforehand, as do its trends. It had no case like this one, so this counts as unchecked.", "On 23 measured adiabatic ionisation energies of transition metals' compounds (small oxides, carbonyls, Cp compounds and three monofluorides), ωB97M-V is off by a mean of 0.22 eV (2.9%), which passes the limit of 5% that was set beforehand, as do its trends. It had no case like this one, so this counts as unchecked.", "On 36 measured adiabatic electron affinities of transition metals' compounds (mostly oxides and carbonyls, with only two halides), ωB97M-V is off by a mean of 0.20 eV (9.8%), which passes the limit of 12% that was set beforehand, as do its trends. It had no case like this one, so this counts as unchecked.", "On 14 measured vertical detachment energies (two thirds of them of metal halides' closed-shell anions), ωB97M-V is off by a mean of 0.13 eV (2.7%), but that is too few to judge. It gave no value for 1 more. Its mean signed error is -2.0%, and its largest is 0.22 eV. Its differences between related molecules are 17% off, and 5 of the 5 that are clearly not zero have the right sign. The other methods' mean errors are PBE0-D3(BJ) 11.1% on 14, r²SCAN-D4 15.0% on 14, B2GP-PLYP-D3(BJ) 5.4% on 14, CCSD(T) 1.2% on 14.", "On 16 measured thresholds of dissociative ionisation (of halomethanes, three hydrides and three carbonyls), ωB97M-V is off by a mean of 0.25 eV (2.1%), which passes the limit of 3% that was set beforehand, as do its trends. It had no case like this one, so this counts as unchecked.", "Vertical affinities and the other thresholds have no check of their own."], "check_of_the_search": "120 of these molecules, of up to 25 atoms, were drawn at random and calculated again from other starts, with twice the search. Of 63 main-group ones, 59 kept their ionisation energies and adiabatic affinity within 0.05 eV (about 0.5% of an ionisation energy), and in 1 a value changed by over 0.2 eV or only one search found the ion. Of 57 with a transition metal, 54 kept their ionisation energies and adiabatic affinity within 0.05 eV (about 0.5% of an ionisation energy), and in none a value changed by over 0.2 eV or only one search found the ion.", "check_in_a_second_code": "Psi4 1.11 repeated ωB97M-V's single points for 56 small molecules drawn at random, from its own first guess and with no search for the electronic state. Of 99 adiabatic ionisation energies and affinities, 88 agree within 0.02 eV (about 0.2% of an ionisation energy, or 1% of an affinity), and 9 differ by over 0.1 eV. In 8 of those Psi4's total energies are the higher, as they would be if it stopped in a higher state. The median difference is 0.3 meV. ", "doubts": ["Some of these results are doubtful; see the notes after them."], "ionisation": {"vertical_ionisation_energy": {"eV": {"ωB97M-V": 10.32, "PBE0-D3(BJ)": 10.15, "r²SCAN-D4": 9.95, "B2GP-PLYP-D3(BJ)": 10.3}, "agreement": "They agree on its sign, and span 0.37 eV (4% of ωB97M-V's).", "of_which_eV": {"spin–orbit": 0.0}}, "adiabatic_ionisation_energy": {"the_ion_is": "loosely held pieces", "eV": {"ωB97M-V": 9.07, "PBE0-D3(BJ)": 8.92, "r²SCAN-D4": 8.89, "B2GP-PLYP-D3(BJ)": 9.1}, "agreement": "They agree on its sign, and span 0.21 eV (2% of ωB97M-V's).", "of_which_eV": {"zero-point": -0.06, "spin–orbit": -0.01}}, "the_ion's_relaxation_from_the_neutral's_structure_in_ωB97M-V_eV": -1.18, "the_orbital_that_is_emptied_in_ωB97M-V": {"percent_on": {"S 3p": 77, "H 1s": 11, "F 2p": 5}, "rms_radius_Å": 1.7, "without_that_electron_it_is_a": "doublet"}, "notes": ["HfF4(SMe2)⁺ has 1 stretched or broken Hf–S bond (4.64 Å). Without the long bond, its pieces are HfF4 (Hirshfeld charge +0.08) and C2H6S (Hirshfeld charge +0.92).", "A spectrum is unlikely to show the adiabatic value, since that form is so unlike the neutral, and a barrier may lie between them."]}, "attachment": {"adiabatic_electron_affinity": {"the_ion_is": "loosely held pieces", "eV": {"ωB97M-V": 0.67, "PBE0-D3(BJ)": 0.63, "r²SCAN-D4": 0.82, "B2GP-PLYP-D3(BJ)": 0.72}, "agreement": "They agree on its sign, and span 0.19 eV (28% of ωB97M-V's).", "of_which_eV": {"zero-point": 0.22, "spin–orbit": -0.02}}, "anion's_vertical_detachment_energy": {"the_ion_is": "loosely held pieces", "eV": {"ωB97M-V": 4.61, "PBE0-D3(BJ)": 4.42, "r²SCAN-D4": 4.31, "B2GP-PLYP-D3(BJ)": 4.62}, "agreement": "They agree on its sign, and span 0.31 eV (7% of ωB97M-V's).", "of_which_eV": {"spin–orbit": 0.0}}, "the_extra_electron's_orbital_in_the_relaxed_anion_in_ωB97M-V": {"percent_on": {"S 3p": 75, "C 2p": 15}, "rms_radius_Å": 2.0, "note": "One of the two states is a broken-symmetry singlet, which can make this orbital too local.", "without_that_electron_it_is_a": "singlet"}, "notes": ["At the neutral's structure, HfF4(SMe2)⁻ isn't bound in these calculations, so no vertical affinity is given.", "HfF4(SMe2)⁻ has 1 stretched or broken S–C bond (3.55 Å). Without the long bond, its pieces are CH3F4HfS (Hirshfeld charge -0.97) and CH3 (Hirshfeld charge -0.03).", "A spectrum is unlikely to show the adiabatic value, since that form is so unlike the neutral, and a barrier may lie between them.", "In the search's def2-SVP, the lowest form with the neutral's bonds is a doublet 0.7 eV higher, which may not be a minimum.", "With its dipole of 5.3 D in ωB97M-V, the neutral may hold an electron very weakly at its own structure, farther out than these bases reach."]}, "breaking": {"a_threshold_is": "The least energy that an electron has to bring, for two parts at rest in their lowest forms. An ion can appear later than that, since no barrier or rate of breaking is calculated, and attachment happens only at the molecule's resonances, which aren't calculated either. A negative threshold means that the step gives out energy. To break a bond into neutrals or an ion pair, an electron usually has to excite the molecule first, which can take several eV more than the energy given. Only the breaks that are listed were calculated, and another, such as one within a ligand or the loss of H2 or HX, may need less.", "breaks": [{"parts": [{"species": "HfF3(SMe2)", "name": "(dimethyl sulfide)trifluorohafnium", "spins": {"HfF3(SMe2)": "doublet", "HfF3(SMe2)⁺": "singlet", "HfF3(SMe2)⁻": "singlet"}, "in_ωB97M-V_eV": {"adiabatic ionisation energy": 5.63, "adiabatic electron affinity, to HfF3(SMe2)⁻ (rearranged)": 3.98}, "notes": ["HfF3(SMe2)⁻ has 1 stretched or broken C–S bond (4.10 Å) and 1 new Hf–C contact at a bonding distance (2.26 Å).", "In ωB97M-V a singlet form of HfF3(SMe2)⁻ with its dimethyl sulfide whole, in loosely held pieces, lies 3.15 eV higher at 0 K, and gives an affinity of 0.83 eV. In ωB97M-V a singlet form of HfF3(SMe2)⁻ with the neutral's bonds lies 3.30 eV higher at 0 K, and gives an affinity of 0.68 eV."]}, {"species": "F", "name": "fluorine atom", "spins": {"F": "doublet", "F⁺": "triplet", "F⁻": "singlet"}, "in_ωB97M-V_eV": {"adiabatic ionisation energy": 17.43, "adiabatic electron affinity": 3.34}}], "thresholds": [{"bond dissociation energy at 0 K": "HfF4(SMe2) → HfF3(SMe2) + F", "eV": {"ωB97M-V": 7.04, "PBE0-D3(BJ)": 6.82, "r²SCAN-D4": 6.96, "B2GP-PLYP-D3(BJ)": 7.03}, "agreement": "They agree on its sign, and span 0.22 eV (3% of ωB97M-V's).", "of_which_eV": {"zero-point": -0.08, "spin–orbit": 0.03}}, {"dissociative ionisation": "e⁻ + HfF4(SMe2) → HfF3(SMe2)⁺ + F + 2 e⁻", "eV": {"ωB97M-V": 12.67, "PBE0-D3(BJ)": 12.47, "r²SCAN-D4": 12.64, "B2GP-PLYP-D3(BJ)": 12.65}, "agreement": "They agree on its sign, and span 0.20 eV (2% of ωB97M-V's).", "of_which_eV": {"zero-point": -0.06, "spin–orbit": 0.0}, "dissociation_energy_of_HfF4(SMe2)⁺_into_these_in_ωB97M-V_eV": 3.61}, {"dissociative ionisation": "e⁻ + HfF4(SMe2) → HfF3(SMe2) + F⁺ + 2 e⁻", "eV": {"ωB97M-V": 24.47, "PBE0-D3(BJ)": 24.25, "r²SCAN-D4": 24.49, "B2GP-PLYP-D3(BJ)": 24.4}, "agreement": "They agree on its sign, and span 0.24 eV (1% of ωB97M-V's).", "of_which_eV": {"zero-point": -0.08, "spin–orbit": 0.03}, "dissociation_energy_of_HfF4(SMe2)⁺_into_these_in_ωB97M-V_eV": 15.4}, {"dissociative attachment": "e⁻ + HfF4(SMe2) → HfF3(SMe2)⁻ (rearranged) + F", "eV": {"ωB97M-V": 3.06, "PBE0-D3(BJ)": 3.06, "r²SCAN-D4": 3.13, "B2GP-PLYP-D3(BJ)": 3.06}, "agreement": "They agree on its sign, and span 0.07 eV (2% of ωB97M-V's).", "of_which_eV": {"zero-point": -0.2, "spin–orbit": 0.02}, "dissociation_energy_of_HfF4(SMe2)⁻_into_these_in_ωB97M-V_eV": 3.73}, {"dissociative attachment": "e⁻ + HfF4(SMe2) → HfF3(SMe2) + F⁻", "eV": {"ωB97M-V": 3.71, "PBE0-D3(BJ)": 3.6, "r²SCAN-D4": 3.68, "B2GP-PLYP-D3(BJ)": 3.67}, "agreement": "They agree on its sign, and span 0.11 eV (3% of ωB97M-V's).", "of_which_eV": {"zero-point": -0.08, "spin–orbit": 0.03}, "dissociation_energy_of_HfF4(SMe2)⁻_into_these_in_ωB97M-V_eV": 4.37}, {"ion pair": "e⁻ + HfF4(SMe2) → HfF3(SMe2)⁺ + F⁻ + e⁻", "eV": {"ωB97M-V": 9.34, "PBE0-D3(BJ)": 9.25, "r²SCAN-D4": 9.35, "B2GP-PLYP-D3(BJ)": 9.29}, "agreement": "They agree on its sign, and span 0.10 eV (1% of ωB97M-V's).", "of_which_eV": {"zero-point": -0.06, "spin–orbit": 0.0}}]}, {"parts": [{"species": "HfF4", "name": "hafnium tetrafluoride", "spins": {"HfF4": "singlet", "HfF4⁺": "doublet", "HfF4⁻": "doublet"}, "in_ωB97M-V_eV": {"adiabatic ionisation energy": 14.04, "adiabatic electron affinity": 0.38}}, {"species": "Me2S", "name": "dimethyl sulfide", "spins": {"Me2S": "singlet", "Me2S⁺": "doublet"}, "in_ωB97M-V_eV": {"adiabatic ionisation energy": 8.57}, "notes": ["No form of Me2S⁻ was found that holds its electron and lies less than 1 eV above Me2S, in ωB97X-D3(BJ) and without zero-point energy."]}], "thresholds": [{"bond dissociation energy at 0 K": "HfF4(SMe2) → HfF4 + Me2S", "eV": {"ωB97M-V": 0.77, "PBE0-D3(BJ)": 0.75, "r²SCAN-D4": 0.78, "B2GP-PLYP-D3(BJ)": 0.85}, "agreement": "They agree on its sign, and span 0.10 eV (13% of ωB97M-V's).", "of_which_eV": {"zero-point": -0.05, "spin–orbit": -0.01}}, {"dissociative ionisation": "e⁻ + HfF4(SMe2) → HfF4⁺ + Me2S + 2 e⁻", "eV": {"ωB97M-V": 14.8, "PBE0-D3(BJ)": 14.62, "r²SCAN-D4": 14.5, "B2GP-PLYP-D3(BJ)": 15.11}, "agreement": "They agree on its sign, and span 0.61 eV (4% of ωB97M-V's).", "of_which_eV": {"zero-point": -0.07, "spin–orbit": 0.02}, "dissociation_energy_of_HfF4(SMe2)⁺_into_these_in_ωB97M-V_eV": 5.73}, {"dissociative ionisation": "e⁻ + HfF4(SMe2) → HfF4 + Me2S⁺ + 2 e⁻", "eV": {"ωB97M-V": 9.34, "PBE0-D3(BJ)": 9.19, "r²SCAN-D4": 9.16, "B2GP-PLYP-D3(BJ)": 9.37}, "agreement": "They agree on its sign, and span 0.21 eV (2% of ωB97M-V's).", "of_which_eV": {"zero-point": -0.09, "spin–orbit": -0.01}, "dissociation_energy_of_HfF4(SMe2)⁺_into_these_in_ωB97M-V_eV": 0.27}, {"dissociative attachment": "e⁻ + HfF4(SMe2) → HfF4⁻ + Me2S", "eV": {"ωB97M-V": 0.39, "PBE0-D3(BJ)": 0.34, "r²SCAN-D4": 0.35, "B2GP-PLYP-D3(BJ)": 0.45}, "agreement": "They agree on its sign, and span 0.11 eV (28% of ωB97M-V's).", "of_which_eV": {"zero-point": -0.1, "spin–orbit": 0.04}, "dissociation_energy_of_HfF4(SMe2)⁻_into_these_in_ωB97M-V_eV": 1.06}, {"ion pair": "e⁻ + HfF4(SMe2) → HfF4⁻ + Me2S⁺ + e⁻", "eV": {"ωB97M-V": 8.96, "PBE0-D3(BJ)": 8.78, "r²SCAN-D4": 8.73, "B2GP-PLYP-D3(BJ)": 8.97}, "agreement": "They agree on its sign, and span 0.24 eV (3% of ωB97M-V's).", "of_which_eV": {"zero-point": -0.14, "spin–orbit": 0.04}}]}], "notes": ["In ωB97M-V the lowest dissociative ionisation here is e⁻ + HfF4(SMe2) → HfF4 + Me2S⁺ + 2 e⁻, at 9.34 eV. It's the lowest in the other methods too.", "In ωB97M-V the lowest dissociative attachment here is e⁻ + HfF4(SMe2) → HfF4⁻ + Me2S, at 0.39 eV. It's the lowest in the other methods too."]}, "structures": [{"species": "HfF4(SMe2)", "spin": "singlet", "in_ωB97X-D3(BJ)": {"parts": [{"part": "Hf", "count": 1, "Hirshfeld_charge_e": 0.85}, {"part": "F", "count": 4, "distances_Å": {"Hf–F": 1.926}, "Hirshfeld_charge_e": -0.29}, {"part": "SMe2", "count": 1, "distances_Å": {"Hf–S": 2.761}, "Hirshfeld_charge_e": 0.29}], "angles_degrees": {"F–Hf–F": [100, 115, 121], "F–Hf–S": [79, 82, 178]}, "zero_point_energy_eV": 2.346, "atoms_Å": "Hf 0.000 0.000 0.000; F 0.684 0.251 1.783; F -1.582 0.929 -0.591; F -0.696 -1.780 0.161; F 1.340 -0.274 -1.359; C 2.711 2.331 0.025; S 0.943 2.590 -0.157; C 0.812 2.900 -1.921; H 3.053 1.539 -0.655; H 2.882 2.024 1.066; H 3.250 3.268 -0.173; H -0.260 2.966 -2.153; H 1.300 3.852 -2.172; H 1.262 2.074 -2.488"}}, {"species": "HfF4(SMe2)⁺", "spin": "doublet", "⟨S²⟩_in_ωB97M-V": 0.75, "starts_relaxed": {"by the learned potential": 24, "by DFT": 3}, "in_ωB97X-D3(BJ)": {"parts": [{"part": "Hf", "count": 1, "Hirshfeld_charge_e": 1.09, "Hirshfeld_spin": 0.0}, {"part": "F", "count": 3, "distances_Å": {"Hf–F": 1.89}, "Hirshfeld_charge_e": -0.25, "Hirshfeld_spin": 0.0}, {"part": "F", "count": 1, "distances_Å": {"Hf–F": 1.955}, "Hirshfeld_charge_e": -0.27, "Hirshfeld_spin": 0.03}, {"part": "SMe2", "count": 1, "distances_Å": {"Hf–S": 4.639}, "Hirshfeld_charge_e": 0.92, "Hirshfeld_spin": 0.97}], "angles_degrees": {"F–Hf–F": [106, 107, 112], "F–Hf–S": [11, 96, 111, 113]}, "zero_point_energy_eV": 2.285, "atoms_Å": "Hf 0.000 0.000 0.000; F 0.390 -0.835 -1.651; F -1.582 -0.684 0.777; F 1.469 -0.086 1.188; F -0.311 1.889 -0.395; C -1.771 4.677 -0.260; S -0.012 4.620 -0.424; C 0.219 4.439 -2.167; H -2.192 3.744 -0.668; H -2.153 5.541 -0.828; H -2.008 4.780 0.807; H -0.210 5.319 -2.675; H 1.298 4.370 -2.360; H -0.300 3.526 -2.498"}}, {"species": "HfF4(SMe2)⁻", "spin": "doublet", "⟨S²⟩_in_ωB97M-V": 0.75, "starts_relaxed": {"by the learned potential": 24, "by DFT": 5}, "in_ωB97X-D3(BJ)": {"parts": [{"part": "Hf", "count": 1, "Hirshfeld_charge_e": 0.68, "Hirshfeld_spin": 0.01}, {"part": "F", "count": 1, "distances_Å": {"Hf–F": 1.946}, "Hirshfeld_charge_e": -0.32, "Hirshfeld_spin": 0.0}, {"part": "F", "count": 1, "distances_Å": {"Hf–F": 1.956}, "Hirshfeld_charge_e": -0.32, "Hirshfeld_spin": 0.01}, {"part": "F", "count": 1, "distances_Å": {"Hf–F": 1.974}, "Hirshfeld_charge_e": -0.34, "Hirshfeld_spin": 0.0}, {"part": "F", "count": 1, "distances_Å": {"Hf–F": 1.99}, "Hirshfeld_charge_e": -0.33, "Hirshfeld_spin": 0.0}, {"part": "SMe2", "count": 1, "distances_Å": {"Hf–S": 2.52}, "Hirshfeld_charge_e": -0.37, "Hirshfeld_spin": 0.98}], "angles_degrees": {"F–Hf–F": [92, 94, 114, 172], "F–Hf–S": [83, 89, 119, 127]}, "zero_point_energy_eV": 2.128, "atoms_Å": "Hf 0.000 0.000 0.000; F -1.316 1.012 -1.015; F -0.791 -1.322 1.204; F 0.098 1.340 1.446; F 0.190 -1.350 -1.450; C 3.122 -0.489 -1.586; S 2.443 0.556 -0.267; C 2.083 -2.761 0.935; H 3.688 0.136 -2.293; H 2.323 -1.012 -2.126; H 3.810 -1.237 -1.161; H 1.712 -2.862 -0.087; H 1.368 -2.755 1.760; H 3.123 -2.480 1.113"}}], "notes_on_the_results": {"doubts": ["In ωB97M-V, HfF4(SMe2) at the anion's structure is a mixture of spins (⟨S²⟩ is 0.80, against 0.00 for a pure singlet), and no energy is corrected for that."]}, "run_times": ["ωB97X-D3(BJ) relaxations of a neutral species, with its vibrations, and its single points in four functionals and with spin–orbit coupling, and its ions at that structure, its Hartree–Fock orbitals and its dipole in small fields, in PySCF, 2 runs (13 to 14 atoms): 786 to 1,604 s each on 8 vCPUs (AMD EPYC).", "search over the ions' shapes, conformers and spins, with the learned potential OrbMol-v2, 4 runs (5 to 14 atoms): 17 to 63 s each on 4 vCPUs (AMD EPYC).", "ωB97X-D3(BJ) relaxations of a cation, with its vibrations, and its single points in four functionals and with spin–orbit coupling, in PySCF, 2 runs (13 to 14 atoms): 461 to 931 s each on 8 vCPUs (AMD EPYC, Intel Xeon).", "ωB97X-D3(BJ) relaxations of an anion, with its vibrations, and its single points in four functionals and with spin–orbit coupling, in PySCF, 5 runs (13 to 14 atoms): 457 to 1,912 s each on 8 vCPUs (AMD EPYC, Intel Xeon).", "search over shapes, conformers and spins, with the learned potential OrbMol-v2 (13 atoms): 42 s on 4 vCPUs (AMD EPYC).", "ωB97X-D3(BJ) relaxations of a neutral species, with its vibrations, and its single points in four functionals and with spin–orbit coupling, and its ions at that structure, its Hartree–Fock orbitals and its dipole in small fields, in PySCF, 3 runs (1 to 9 atoms): 14 to 573 s each on 4 vCPUs (AMD EPYC).", "ωB97X-D3(BJ) relaxations of a cation, with its vibrations, and its single points in four functionals and with spin–orbit coupling, in PySCF, 3 runs (1 to 9 atoms): 10 to 1,082 s each on 4 vCPUs (AMD EPYC).", "ωB97X-D3(BJ) relaxations of an anion, with its vibrations, and its single points in four functionals and with spin–orbit coupling, in PySCF, 2 runs (1 to 5 atoms): 13 to 763 s each on 4 vCPUs (AMD EPYC).", "ωB97X-D3(BJ) relaxations of an anion, in PySCF (9 atoms): 109 s on 4 vCPUs (AMD EPYC).", "a repeat of two charges' ωB97M-V single points, for the orbital between them, in PySCF (14 atoms): 201 s on 8 vCPUs (AMD EPYC)."]}